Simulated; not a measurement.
{"material": "amorphous Nb₅₃Ta₄₇ oxide", "family": "optical oxide films and glasses", "design": {"base": "Nb", "second": "Ta", "second_percent": 47, "third": null, "third_percent": 0, "fourth": null, "fourth_percent": 0}, "nominal_atomic_percent": {"Nb": 15.14, "O": 71.43, "Ta": 13.43}, "method": "One cell of this glass, which learned potentials quenched from the melt and DFT then relaxed. One cell's values scatter about the glass's. Springs kept the hot anions from pairing. So fast a quench leaves more disorder than a real glass has, and the composition may really crystallise or unmix. VASP then calculated the cells in r²SCAN+rVV10 at one k-point, without spin. A cell counts as relaxed if no force is over 0.15 eV/Å. A learned potential proposes how the ions follow a strain or a field, and directions in which it slides are pinned. That can leave one cell's modulus a fifth too high. The moduli are Voigt's averages, an upper bound. Neighbours are counted within 1.32 times the cation's usual distance to its three nearest anions, and their means are over the cations. The mean bond length averages each kind of bond's median. The formation energy is from the elements' crystals and molecules, whose runs had their own cutoff and k-meshes, with no correction. The electrons' responses are plain r²SCAN's. The spectrum is of independent electrons on a finer mesh, with the empty bands raised by HSE06's shift. Tauc's line is fitted where α is 30,000 to 200,000 per cm, and no gap is given where it ends well below the cells' lowest transitions. The index is at 633 nm, from ε∞ in a finite field, with that spectrum's dispersion.", "check_against_measurements": {"summary": "Against measurements on dense films and bulk glasses of oxides and oxynitrides, this method's mean error, and its root-mean-square error in a change, were: density 1% low and 5% (45 cases); Young's modulus 18% low and 21% (29 cases); index 1% high and 3% (34 cases); dielectric constant κ 3% low and 37% (76 cases); Tauc gap 13% low and 23% (31 cases, and 1 with no value). Over amorphous materials of all sorts, they were 1% high and 2% for 50 bond lengths, and 1% high and 13% for 53 coordination numbers. No formation energy or thermal conductivity was compared.", "properties": {"density": {"bar": "met", "least_change_taken_as_resolved": "12%"}, "Young's modulus": {"bar": "missed, with an error in a change of 21% (23% among films), against a bar of 11% and 64% for predicting no change", "least_change_taken_as_resolved": "26%"}, "refractive index": {"bar": "missed, with an error in a change of 4.1% among films, against a bar of 3.5% and 19% for predicting no change", "least_change_taken_as_resolved": "7%"}, "dielectric constant κ": {"bar": "missed, with an error in a change of 37% (45% among films), against a bar of 15% and 90% for predicting no change", "least_change_taken_as_resolved": "57%"}, "Tauc gap": {"bar": "missed, with an error in a change of 23%, against a bar of 9% and 39% for predicting no change", "least_change_taken_as_resolved": "26%"}, "mean bond length": {"bar": "missed, with an error in a change of 2.7% among films, against a bar of 2% and 22% for predicting no change", "least_change_taken_as_resolved": "4%"}, "mean coordination number": {"bar": "missed, with an error in a change of 13% (15% among films), against a bar of 10% and 69% for predicting no change", "least_change_taken_as_resolved": "17%"}}}, "atoms_in_the_cell": {"Nb": 15, "O": 70, "Ta": 13}, "density_g_per_cm3": 5.889, "youngs_modulus_gpa": 78.377, "mean_coordination": 5.75, "mean_bond_length_angstrom": 1.972, "formation_energy_ev_per_atom": -2.908, "static_dielectric_constant": 26.639, "refractive_index": 2.178, "tauc_gap_ev": 4.108, "bulk_modulus_gpa": 58.941, "shear_modulus_gpa": 30.655, "electronic_dielectric_constant": 4.503, "hse06_gap_between_levels_at_gamma_ev": 4.232, "failures": [], "structure_from_the_learned_potential": {"cubic_cell_side_angstrom": 11.228, "positions_angstrom": {"Nb": [[1.604, 5.871, 3.149], [9.408, 6.545, 2.555], [9.401, 5.69, 5.723], [6.82, 9.101, 0.861], [3.419, 9.216, 2.811], [6.038, 7.858, 5.24], [8.641, 1.792, 5.419], [3.288, 5.535, 6.021], [4.43, 2.202, 10.023], [0.066, 6.147, 10.893], [9.161, 3.661, 11.115], [9.589, 8.18, 8.439], [5.887, 5.691, 10.65], [3.076, 4.022, 1.128], [3.068, 5.241, 9.183]], "O": [[6.065, 1.546, 9.622], [3.821, 0.286, 10.6], [4.335, 8.884, 1.071], [6.86, 1.786, 5.969], [11.046, 4.828, 6.039], [8.937, 1.917, 10.388], [0.504, 2.729, 8.034], [8.367, 10.274, 0.42], [2.604, 9.031, 6.254], [7.105, 6.348, 5.836], [2.316, 4.49, 7.606], [4.261, 9.223, 8.781], [3.146, 4.784, 2.881], [2.365, 10.535, 1.386], [2.526, 3.827, 5.329], [1.441, 5.453, 1.124], [2.447, 4.015, 10.495], [6.702, 5.882, 8.783], [7.065, 3.295, 8.173], [3.017, 6.823, 7.553], [9.991, 2.932, 1.402], [7.869, 11.015, 8.953], [4.318, 6.542, 9.797], [8.477, 8.064, 1.668], [1.335, 1.231, 10.503], [4.732, 4.062, 9.47], [3.167, 1.843, 8.622], [11.159, 6.802, 2.963], [10.761, 11.074, 0.511], [4.574, 6.516, 5.081], [0.22, 1.045, 2.773], [7.44, 4.431, 11.025], [4.966, 4.639, 6.749], [5.914, 9.772, 10.45], [0.095, 10.11, 5.285], [6.329, 9.963, 2.248], [8.798, 2.586, 3.671], [8.822, 0.046, 4.864], [4.789, 8.751, 3.926], [1.672, 1.301, 6.292], [10.77, 2.383, 5.208], [1.836, 10.614, 7.847], [7.533, 8.833, 4.598], [4.348, 2.61, 0.615], [7.675, 8.441, 8.696], [2.009, 2.444, 1.604], [9.906, 9.361, 9.939], [11.095, 7.9, 0.675], [2.4, 7.74, 2.774], [5.902, 11.177, 7.48], [8.332, 4.163, 6.137], [1.882, 6.313, 4.957], [8.96, 1.547, 7.311], [2.686, 10.58, 4.045], [10.149, 9.579, 2.951], [10.779, 0.368, 8.848], [9.287, 6.548, 7.333], [8.723, 5.357, 3.732], [9.665, 5.517, 1.039], [4.672, 5.096, 0.747], [2.144, 9.068, 10.015], [5.737, 8.589, 6.852], [10.614, 4.379, 10.229], [9.678, 7.467, 4.782], [9.351, 9.268, 6.804], [9.982, 6.838, 9.771], [6.454, 7.186, 0.32], [0.428, 4.236, 3.391], [1.519, 6.36, 9.762], [0.378, 8.215, 7.933]], "Ta": [[1.264, 0.771, 1.122], [10.634, 2.689, 3.187], [9.433, 0.061, 10.02], [9.424, 9.394, 4.94], [0.982, 3.263, 6.271], [1.386, 1.141, 8.584], [6.723, 4.901, 7.229], [7.142, 1.428, 7.906], [10.013, 9.357, 1.14], [1.769, 10.652, 5.703], [2.171, 8.546, 8.087], [3.794, 9.722, 10.647], [6.195, 9.617, 8.468]]}}, "structure_relaxed_by_dft": {"cubic_cell_side_angstrom": 11.112, "positions_angstrom": {"Nb": [[1.484, 6.007, 3.245], [9.287, 6.441, 2.318], [9.378, 5.674, 5.617], [6.704, 9.019, 0.866], [3.403, 9.235, 2.778], [6.093, 7.727, 4.992], [8.493, 2.025, 5.362], [3.455, 5.405, 5.883], [4.318, 2.059, 9.972], [0.303, 5.903, 10.592], [9.085, 3.53, 10.989], [9.434, 7.973, 8.29], [5.829, 5.559, 10.776], [2.812, 4.101, 1.148], [3.193, 5.267, 8.987]], "O": [[6.043, 1.586, 9.633], [3.847, 0.151, 10.371], [4.349, 8.792, 1.061], [6.736, 1.822, 5.935], [10.997, 4.801, 6.073], [8.788, 1.857, 10.101], [0.455, 2.677, 7.959], [8.31, 10.204, 0.379], [2.531, 8.818, 6.165], [7.047, 6.259, 5.736], [2.291, 4.42, 7.512], [4.215, 8.983, 8.596], [2.911, 4.765, 2.923], [2.42, 10.557, 1.417], [2.685, 3.72, 5.277], [1.379, 5.637, 1.185], [2.134, 4.416, 10.38], [6.708, 5.821, 9.035], [7.036, 3.332, 8.139], [3.137, 6.719, 7.439], [9.863, 2.697, 1.309], [7.755, 10.826, 8.776], [4.304, 6.547, 9.899], [8.405, 7.982, 1.477], [1.398, 1.316, 10.392], [4.593, 3.995, 9.571], [3.164, 1.882, 8.516], [10.886, 6.887, 3.05], [10.73, 10.926, 0.415], [4.66, 6.263, 4.791], [0.224, 0.859, 2.793], [7.34, 4.27, 0.03], [5.03, 4.927, 7.034], [5.889, 9.547, 10.27], [0.13, 10.029, 5.212], [6.301, 10.036, 2.181], [8.853, 2.64, 3.581], [8.73, 0.133, 4.828], [4.808, 8.6, 3.772], [1.722, 1.276, 6.316], [10.813, 2.382, 5.086], [1.878, 10.427, 7.773], [7.64, 8.569, 4.309], [3.727, 2.436, 0.628], [7.527, 8.248, 8.516], [1.425, 2.697, 1.717], [9.726, 9.156, 9.746], [10.963, 7.712, 0.609], [2.258, 7.849, 2.793], [5.724, 0.04, 7.464], [8.262, 4.012, 5.975], [1.914, 6.291, 5.022], [8.863, 1.544, 7.21], [2.829, 10.566, 4.073], [10.033, 9.423, 2.904], [10.722, 0.268, 8.776], [8.814, 6.12, 7.414], [8.55, 5.522, 3.694], [9.661, 5.324, 0.929], [4.529, 4.885, 0.913], [2.056, 8.993, 9.907], [5.755, 8.622, 6.527], [10.58, 4.208, 10.063], [9.81, 7.406, 5.218], [9.127, 9.271, 6.771], [10.048, 6.662, 9.562], [6.321, 7.014, 0.665], [0.258, 4.414, 3.404], [1.591, 6.585, 9.364], [0.255, 8.09, 7.679]], "Ta": [[1.211, 0.82, 1.114], [10.72, 2.655, 3.112], [9.278, 11.108, 9.892], [9.35, 9.468, 4.915], [1.064, 3.267, 6.254], [1.356, 1.091, 8.472], [6.924, 5.034, 7.354], [7.058, 1.44, 7.86], [9.974, 9.21, 1.082], [1.822, 10.503, 5.688], [2.055, 8.309, 8.017], [3.777, 9.467, 10.458], [6.099, 9.483, 8.257]]}}, "run_times": ["melt and quench on the learned potential PET-MAD-S 1.6 (with VASP's single points, to correct its pressure), 5 runs (98 atoms): 7,313 to 8,286 s each on 4 vCPUs (AMD EPYC).", "r²SCAN+rVV10 relaxation in VASP, 6 runs (98 atoms): 342 to 1,581 s each on 16 vCPUs (AMD EPYC).", "r²SCAN response to a field in VASP, 4 runs (98 atoms): 1,328 to 3,802 s each on 16 vCPUs (AMD EPYC, Intel Xeon).", "r²SCAN response to a field in VASP (again, by damped steps, as the Born charges had missed their sum rule), 2 runs (98 atoms): 6,136 to 6,689 s each on 16 vCPUs (AMD EPYC).", "r²SCAN+rVV10 force constants in VASP, 4 runs (98 atoms): 572 to 1,196 s each on 16 vCPUs (AMD EPYC, Intel Xeon).", "r²SCAN+rVV10 elastic constants in VASP, 6 runs (98 atoms): 1,149 to 1,947 s each on 16 vCPUs (AMD EPYC, Intel Xeon).", "HSE06 levels in VASP, 4 runs (98 atoms): 222 to 351 s each on 16 vCPUs (AMD EPYC, Intel Xeon).", "r²SCAN optical spectrum in VASP, 4 runs (98 atoms): 706 to 1,105 s each on 16 vCPUs (AMD EPYC, Intel Xeon).", "melt and quench on the learned potential PET-MAD-S 1.6 (98 atoms): 7,165 s on 4 vCPUs (AMD EPYC)."]}